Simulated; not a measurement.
{"formula": "Sr2Pt3AgBi4", "space_group": "P-4m2", "property": "plasma frequency and Fermi velocity", "method": {"name": "r²SCAN+rVV10", "program": "The DFT code and BoltzTraP2 26.3.1", "known_error": "In our tests on 28 metals, its plasma frequencies missed the measured ones by 13% in the median and were mostly too high, most of all in the magnets Fe and FeSn, at 1.7 and 2.6 times the measured."}, "notes": ["BoltzTraP2 interpolated the bands from 544 irreducible k-points. The sums over the Fermi surface are at 300 K, without spin–orbit coupling. The plasma frequency is Drude's, unscreened. All electrons are taken to have one mean free path λ, which isn't calculated. Correlations that make electrons heavier are left out."], "structure": {"cell": {"a": 4.81, "c": 11.117}, "sites": [["Sr", "2g", 0, 0.5, 0.2392], ["Pt", "1a", 0, 0, 0], ["Pt", "2g", 0, 0.5, 0.625], ["Ag", "1b", 0.5, 0.5, 0], ["Bi", "1c", 0.5, 0.5, 0.5], ["Bi", "1d", 0, 0, 0.5], ["Bi", "2g", 0, 0.5, 0.8666]], "relaxed_in": "r²SCAN+rVV10", "starting_structure": "a calculated one from the Alexandria database"}, "values": {"plasma_frequency_eV": 3.71, "rms_fermi_velocity_1e5_m_per_s": 6.29, "resistivity_times_mean_free_path_1e-16_ohm_m2": 23.4, "lowest_plasma_frequency_eV": 2.86, "highest_plasma_frequency_eV": 4.07, "resistivity_times_mean_free_path_along_best_axis_1e-16_ohm_m2": 20.0, "resistivity_times_mean_free_path_along_worst_axis_1e-16_ohm_m2": 35.6}, "ground_state": {"method": "r²SCAN+rVV10", "program": "dft", "energy_above_hull_meV_per_atom": 52, "magnetic_order": "none"}, "notes_on_the_results": {"notes": ["The plasma frequency is 4.07 eV in the ab plane and 2.86 along c, with a root mean square of 3.71. On their own k-mesh, these sums have 0.34 states per eV and atom at the Fermi level.", "The resistivity times λ is 20.0 × 10⁻¹⁶ Ω m² in the ab plane and 35.6 along c, with a harmonic mean of 23.4."]}, "run_times": {"this_property": ["r²SCAN+rVV10 single point with band energies, 7 runs (10 atoms, 192 k-points): from 10 s (bands at 40 k-points) to 48 s (bands at 320 k-points) on 16 vCPUs (AMD EPYC), summing to 3.5 min.", "BoltzTraP2, band interpolation and Boltzmann transport, 4 runs (10 atoms, 4 bands): from 5 s (40 irreducible k-points) to 8 s (544 irreducible k-points) on 4 vCPUs (AMD EPYC), summing to 25 s.", "Together these used 58 vCPU-minutes."]}}